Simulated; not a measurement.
{"film": "amorphous In–Ga–Zn oxide (In:Ga:Zn = 2:1:2)", "defect": "one added F", "series": "Added F atoms in amorphous In–Ga–Zn oxide (In:Ga:Zn = 2:1:2), from site to site", "method": "Plane-wave PAW DFT in our DFT code, at the one k-point (¼, ¼, ¼) and at the film's own fixed lattice. r²SCAN found the structures, with the middle of a smooth cutoff at 330 eV in the searches and then at 540 eV. HSE06, DD-PBE0 and HISS are single points at those structures, at 510 eV. DD-PBE0 has 1/ε∞ = 0.265 of exact exchange, by the film's calculated ε∞, and HISS is a double range-separated hybrid. An even number of electrons was relaxed without spin, and then tested for a lower magnetic state in r²SCAN, but not in the hybrids. \"HSE06, relaxed\" is no single point, but has each structure converged again in HSE06. At each charge DFT relaxed starting structures about the site. Where a first round of those gave a form of the wanted sort, with an even number of electrons, a learned potential proposed more. The lowest form of that sort was taken, which needn't be the lowest in the cell. Where hops were searched, it then settled, step by step, into any lower minimum that it reaches with its charge kept, either over less than 0.2 eV or, if that minimum is no hop away, by a way no higher than its lowest hop. The film wasn't annealed about it. Only the ion F⁻ was searched, between the film's atoms or in the place of an O that it pushes out. The first starts lay within about 3.5 Å of the chosen O, and were followed wherever they relaxed to. A formation energy has the Fermi level at the same method's conduction edge, counts F from ½F₂ at rest, and has Kumagai and Oba's correction for a charge's images. The edges are from a 2×2×2 mesh through Γ. Electrons that spread over more than a quarter of the atoms are the band's, and give no value. Atoms' charges and spins, lengths and harmonic wavenumbers are r²SCAN's, the last with all but the defect's own atoms held. A free energy adds the ideal gases, those atoms' modes and an O₂'s spin states, less the chosen O's three modes for each O of the film that those atoms include or replace, and no other change in the film's vibrations or edges. To see whether the glass itself had relaxed, each of r²SCAN's forms was undone and relaxed, which can miss a gain. A form one hop away wasn't, and may include one. It's the end of a hop that was recorded, and others may end lower. In, Ga and Zn count as bonded to O, F or N within 2.65, 2.35 and 2.5 Å, and to Cl within 0.35 more. Two anions are bonded within 2.1 Å, or 2.3 with Cl. A metal's count of O leaves out an added O₂. Its bond to O is broken or made if it passes that length by 0.15 Å on both sides. Coordinates are in Å from the middle of the defect's anions, or from the O that has most of a lone hole, as are a form's distances to the chosen site and to other forms. The film's change leaves out any atom that is added or taken out, with its bonds.", "film's_making": "The film is modelled by 7 cubic, periodic and stoichiometric cells of 161 atoms, with no surface and no hydrogen of their own. A learned potential cooled each from a melt, at 10 K/ps from 1,900 to 700 K, at no pressure. 1 more of this film's cells was dropped for beginning to crystallise. r²SCAN relaxed the cells to zero pressure, though a cube keeps a shear stress of about 1 GPa, and aged them: it put a vacancy (neutral, and +2) or a proton at each O, or a hydride beside each metal atom, relaxed, undid that and relaxed again, and kept any form that was over 0.04 eV lower with no O–O or metal–metal bond. A wider search can still find lower ones. A sputtered or ALD film isn't made so, and its structure may differ.", "known_errors": "At 30 sites of ten such defects in three compositions, r²SCAN's search was repeated with up to twice the starts and other random shakes. Of their 55 forms, 51 kept their energy within 0.05 eV. The other four differed by 0.3 to 0.5 eV (20 to 35% of r²SCAN's mean gap), two each way, so a search can miss a lower form. In cells four times as large, relaxed again in r²SCAN at the lower cutoff and with no new search, 55 formation energies moved by 0.13 eV, and 39 levels by 0.12 (root mean squares; both about 9% of that gap). Those of charged added O, of two holes and of two trapped electrons moved by up to 0.5. At the same structures, 16 r²SCAN levels differed in VASP by 0.04 eV, and 47 formation energies by 0.08 (root mean squares; 3 and 6% of that gap).", "lab_check": "No energy or level of this defect in an amorphous film was compared with a measurement, so those and their trends with composition are unchecked. In crystals, the enthalpies of making ZnF₂ and GaF₃ from their metals' oxides and F₂, with O₂ given off, were compared with measured ones, at 298 K and with r²SCAN's harmonic modes. HSE06's were 2.5% off (0.05 eV for each F; a root mean square), within our bar of 0.2 eV, r²SCAN's and DD-PBE0's 3%, and HISS's 6%. HSE06's gap of amorphous InGaZnO₄ is 21% under measured ones, and DD-PBE0's and HISS's are 8 to 9% over.", "cell": {"atoms": "In28 Ga14 Zn28 O91", "side_Å": 12.71, "film's_density_g/cm³": 6.03}, "site": "cell 2, site 106, an O that was chosen at random, apart from its cell's others", "cell's_gap_eV": {"r²SCAN": 1.16, "HSE06": 2.25, "DD-PBE0": 3.09, "HISS": 3.15, "HSE06, relaxed": 2.33}, "calculated_static_permittivity_in_the_correction": 13.2, "charges": [{"charge": "−1", "starting_structures": "45", "it_is": "a fluoride ion", "its_anions": [{"atom": "F", "its_metals_(and_how_many_O_each_has)": "Zn at 2.03 Å (3 O), In at 2.26 Å (4 O), Zn at 2.48 Å (4 O)", "Bader_charge_e": -0.8}], "from_the_chosen_site_Å": 3.9, "film's_change": {"furthest_move": "Zn by 0.78 Å", "move_over_0.5_Å": "1 Zn", "bonds_broken": "1 Zn–O"}, "atoms_within_3.5_Å_xyz": "F 0.00 0.00 0.00; Zn -1.62 0.03 1.21; In 1.34 -0.32 1.80; Zn 1.60 -1.06 -1.57; O 1.97 -1.66 0.31; O -0.55 0.28 2.74; O 1.99 2.02 -0.82; O -1.86 -0.65 -2.35; O 1.63 1.72 1.97; O -2.68 1.52 0.54; O -2.89 -1.16 0.42; O 0.96 -0.14 -3.28; Zn 1.32 3.12 0.60; Zn -1.74 3.00 -0.27", "its_own_atoms'_wavenumbers_cm⁻¹": [317, 271, 160], "formation_energy_eV": {"r²SCAN": -2.85, "HSE06": -2.86, "DD-PBE0": -3.25, "HISS": -3.56, "HSE06, relaxed": -2.9}, "of_which_the_images'_correction_in_r²SCAN_eV": 0.1, "to_add_for_a_free_energy_eV": {"against": "1 bar of F₂", "100 °C": 0.31, "250 °C": 0.43}}], "note_on_the_runs": "A run of rough relaxations has up to four, with the time of all and the steps of the longest.", "run_times": ["rough r²SCAN relaxations of a search, in our DFT code, 13 runs (161 to 162 atoms): 91 to 737 s each on 4 vCPUs (AMD EPYC, Intel Xeon).", "relaxations with a learned potential, and not DFT (162 atoms): 7 s on one shared H100.", "r²SCAN relaxation and single point, in our DFT code (162 atoms): 306 s on 8 vCPUs (AMD EPYC 9755).", "single points in HSE06, DD-PBE0, HISS, with the search for lower states, in our DFT code (162 atoms): 38 s on one H100.", "HSE06 relaxation and single point, in our DFT code (162 atoms): 22 s on one H100.", "r²SCAN force constants by finite differences, in our DFT code, 2 runs (161 to 162 atoms): 215 to 367 s each on 8 vCPUs (AMD EPYC, AMD EPYC 9755).", "the molecule F₂ in each method, with its modes, in our DFT code (2 atoms): 199 s on 8 vCPUs (AMD EPYC).", "rough r²SCAN relaxations of a search, in our DFT code (161 atoms): 52 s on 8 vCPUs (AMD EPYC).", "r²SCAN relaxation and single point, in our DFT code (161 atoms): 11 s on one H200.", "single points in HSE06, DD-PBE0, HISS, with the search for lower states, in our DFT code (161 atoms): 35 s on one H200.", "HSE06 relaxation and single point, in our DFT code (161 atoms): 22 s on one H200.", "single points in r²SCAN, HSE06, DD-PBE0, HISS, with the search for lower states, in our DFT code (161 atoms): 107 s on one H200.", "single points in HSE06, with the search for lower states, in our DFT code (161 atoms): 33 s on one H200."]}